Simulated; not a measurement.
{"formula": "FeAuBr5", "space_group": "C2/c", "property": "magnetic ground state among collinear orders", "method": {"name": "r²SCAN+U+rVV10 (U = 2.5 eV on Fe)", "program": "dft", "known_error": "On oxides and halides with a U in our tests, it told rightly whether a magnet has a net moment or is an antiferromagnet in 158 of 184, missed measured ordered moments by 0.3 μB on average, and gave an order to 10 of 11 that really have none. Its competing phases and elements may have used any of our builds. Put on one zero, their energies agreed within 0.13 meV per atom in nine of ten, but about one magnetic run in fifty ended in another state."}, "notes": ["The moments are spins alone, and a site's is that within a sphere whose radius is about 0.4 of its atom's shortest bond.", "A label such as Br2 counts that element's sites, in the structure's order.", "The values with spin–orbit coupling rest on a further run, with no atom moved and the spins started along c. All the others leave it out."], "caution": "Some of these results are doubtful; see the notes after them.", "values": {"magnetic_order": "antiferromagnetic", "kind_of_order_is_decided_in_this_method": true, "net_moment_μB_per_formula_unit": 0.0, "site_moments_μB": {"Fe": [3.83, -3.83], "Au": [0.03, -0.03], "Br2": [0.16, -0.16], "Br3": [0.09, -0.09]}, "with_spin_orbit": {"sizes_of_spin_moments_μB": {"Fe": 3.82, "Br": {"from": 0.01, "to": 0.16}}}, "without_it_on_the_same_k_points": {"sizes_of_spin_moments_μB": {"Fe": 3.83, "Br": {"from": 0.01, "to": 0.16}}}, "list_of_orders": [{"order": "the ground state's order (spins opposed in none of the Fe–Fe pairs at 5.32 Å and all at 6.23 Å)", "energy_meV_per_magnetic_atom": -13.8}, {"order": "spins opposed in all of the Fe–Fe pairs at 5.32 Å and half at 6.23 Å", "energy_meV_per_magnetic_atom": -11.0}, {"order": "spins opposed in none of the Fe–Fe pairs at 5.32 Å and half at 6.23 Å", "energy_meV_per_magnetic_atom": -7.3}, {"order": "spins opposed in all of the Fe–Fe pairs at 5.32 Å and all at 6.23 Å", "energy_meV_per_magnetic_atom": -1.7}, {"order": "parallel spins", "energy_meV_per_magnetic_atom": 0}]}, "structure": {"cell": {"a": 9.431, "b": 10.518, "c": 10.341, "beta": 122.11}, "sites": [["Fe", "4e", 0, 0.4405, 0.25], ["Au", "4a", 0, 0, 0], ["Br", "4e", 0, 0.9565, 0.25], ["Br", "8f", 0.0385, 0.3229, 0.4529], ["Br", "8f", 0.2199, 0.3986, 0.8514]], "relaxed_in": "r²SCAN+U+rVV10 (U = 2.5 eV on Fe)", "starting_structure": "a calculated one from the Alexandria database"}, "ground_state": {"method": "r²SCAN+U+rVV10", "program": "dft", "energy_above_hull_meV_per_atom": 105}, "notes_on_the_results": {"notes": ["By their coarse meshes of k-points, the list's energies can be several meV off.", "The crystal's relaxation moved far from the starting structure.", "Spins are parallel out to 5.32 Å, and opposed in all of the Fe–Fe pairs at 6.25 Å and in all at 7.06 Å. The spins form alternating (100) layers, 4.0 Å apart.", "This is the lowest state found from 17 collinear starts. The list's distances and energies, per Fe, are from rougher runs with fewer k-points, on the structure relaxed from parallel spins. With the two compared states relaxed and with the full k-points, this state lies 13.8 meV per Fe below parallel spins. The list leaves out further states, from −1.2 up.", "The electrons with a U may settle in several states, and this is the lowest that a search found in this cell.", "The crystal comes out as a metal with its U, which suits insulators: a U favours moments, and an order of charges or orbitals that would open a gap can be missed."]}}